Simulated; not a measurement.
{"formula": "Pb2TeSe", "space_group": "R-3m", "property": "band gap", "method": {"name": "HSE06, without phonons or spin–orbit coupling, but for the values that name the coupling", "program": "dft", "known_error": "In our tests on 56 compounds of Tl, Pb or Bi, HSE06 without spin–orbit coupling missed the measured gap by 0.5 eV on average, and was usually too wide."}, "notes": ["The change that spin–orbit coupling makes to the gap is from HSE06 made self-consistent with it.", "The gap with the coupling is the one to compare with measurement.", "In our tests on 16 gaps under 4 eV, HSE06 with the coupling was 0.2 eV narrower than measured on average, and it can be 1 eV narrower in an ionic crystal.", "Coordinates of k are in the reciprocal axes of the conventional cell.", "The remaining notes are on the crystal's structure and ground state.", "The ground state's two gaps alone don't show whether spin–orbit coupling has inverted the bands."], "caution": "Some of these results are doubtful; see the notes after them.", "values": {"band_gap_eV": 0.94, "gap_type": "direct", "valence_top_at": "zone-boundary point k = (0, 0.5, 1)", "conduction_bottom_at": "zone-boundary point k = (0, 0.5, 1)", "least_direct_gap_eV": 0.94, "band_gap_with_spin_orbit_eV": 0.2, "gap_type_with_spin_orbit": "indirect, but nearly direct", "least_direct_gap_with_spin_orbit_eV": 0.22}, "measured": ["Measured on PbSe0.5Te0.5 (alloy, Fm-3m): band gap 0.3 eV (300 K, optical gap)."], "structure": {"cell": {"a": 4.467, "c": 21.837}, "sites": [["Pb", "6c", 0, 0, 0.2445], ["Te", "3a", 0, 0, 0], ["Se", "3b", 0, 0, 0.5]], "relaxed_in": "r²SCAN+rVV10", "starting_structure": "a calculated one from the Materials Project"}, "ground_state": {"method": "r²SCAN+rVV10", "program": "dft", "energy_above_hull_meV_per_atom": 8, "band_gap_eV": 0.8, "band_gap_with_spin_orbit_eV": 0.09, "magnetic_order": "none"}, "notes_on_the_results": {"notes": ["In so narrow a gap the coupling may have inverted the bands, which this calculation doesn't check."]}, "run_times": {"this_property": ["HSE06 single point with band energies (4 atoms, 108 k-points, bands at 1 k-point): 23 s on 16 vCPUs (Intel Xeon).", "HSE06+SOC single point (4 atoms, 108 k-points): 1.7 min on 16 vCPUs (Intel Xeon).", "HSE06+SOC single point with band energies, 3 runs (4 atoms, 108 k-points, bands at 3 k-points): 71 s to 2.9 min each on 16 vCPUs, summing to 5.4 min.", "Together these used 2.0 vCPU-hours."]}}